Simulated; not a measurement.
{"formula": "Ca2Ni4ZnGe3", "space_group": "P-4m2", "property": "Bader charges", "method": {"name": "r²SCAN, with Bader's analysis of the density", "program": "our DFT code", "known_error": "In our tests on over 100 crystals, our DFT code's and VASP's mean charges of an element differed by 0.01 e in the median, and by about 0.3 e at most, in perchlorates, where our DFT code's match a calculation with all the electrons."}, "notes": ["Sites are numbered by element in the order of the structure's list, and are given only where an element's atoms differ by 0.05 e or more.", "A Bader charge is not an oxidation state: in a salt it's usually smaller, and in an alloy it also counts how the atoms share the space.", "Our own script averages the atoms' charges, and gives any maximum of the density on a bond between two like atoms of a non-metal or metalloid to those atoms.", "Electrons between the atoms, as in an electride, count as an atom's unless the density has a maximum there."], "values": {"mean_charges_e": {"Ca": 1.4, "Ni": -0.43, "Zn": 0.07, "Ge": -0.38}, "charges_of_unlike_sites_e": {"Ni1": -0.31, "Ni2": -0.31, "Ni3": -0.56}, "mean_basin_volumes_Å3": {"Ca": 13.0, "Ni": 15.6, "Zn": 15.0, "Ge": 19.2}}, "structure": {"cell": {"a": 4.098, "c": 9.582}, "sites": [["Ca", "2g", 0, 0.5, 0.248], ["Ni", "1a", 0, 0, 0], ["Ni", "1b", 0.5, 0.5, 0], ["Ni", "2g", 0, 0.5, 0.6296], ["Zn", "1c", 0.5, 0.5, 0.5], ["Ge", "1d", 0, 0, 0.5], ["Ge", "2g", 0, 0.5, 0.8748]], "relaxed_in": "r²SCAN", "starting_structure": "a calculated one from the Alexandria database"}, "ground_state": {"method": "r²SCAN", "program": "our DFT code", "energy_above_hull_meV_per_atom": 19, "magnetic_order": "none"}, "run_times": {"this_property": ["Our DFT code, r²SCAN single point with Bader charges (10 atoms, 576 k-points): 61 s on 4 vCPUs (AMD EPYC)."]}}